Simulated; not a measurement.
{"property": "adsorption energy", "adsorbate": "GaCl3", "adsorbate_name": "gallium trichloride", "adsorbate_formula": "Cl3Ga", "surface": "bare Ir(111)", "series": ["Adsorption of compounds of Ga on bare Ir(111), changing the ligands", "Adsorption of the compounds MCl3 on bare Ir(111), changing the central atom M", "Adsorption of GaCl3 on the close-packed faces of bare metals, changing the metal"], "definition": "The energy of the slab with one adsorbate, less those of the relaxed clean slab and the free adsorbate, so that a negative one means binding. It has no zero-point, thermal or spin–orbit term.", "method": "Plane-wave PAW DFT, with a dipole correction and Gaussian smearing of 0.2 eV, extrapolated to none. r²SCAN+rVV10 relaxed the slabs at a cutoff of 570 eV with a shifted 2×2 mesh, and their energies are single points with a shifted 3×3 mesh. rev-vdW-DF2 and vdW-DF2 each relaxed the lowest structure and its references again, with no search of its own (so a looser form may be lower in it) and with the slab scaled to its own lattice, at 510 eV (570 for vdW-DF2). The free adsorbate is in a box, at Γ with 0.01 eV of smearing. The DFT code's cutoffs are the middle of a smooth edge, and its single points have its search for lower electronic states. The slab's runs have no spin.", "slab": "The slab was cut from the bulk crystal, with 4 atomic layers. The lowest 2 are held at the bulk's places. Its cell has 64 Ir, and one adsorbate on one side, which is 0.98 per nm².", "search": "The learned potential PET-MAD with D3 and another learned potential proposed poses from 208 starts and 48 further moves. DFT took a few steps in 12 trials, and went on to relax 4. The search was for the whole molecule, and didn't look for its reactions, whose products may lie much lower. Starts were put in contact, so a barrier may lie between the gas and a structure here.", "known_errors": "Against 16 measured energies of NH₃ and small organic molecules on Cu, Ag, Au and Pt, r²SCAN+rVV10 failed our check. It missed them by 0.22 eV on average (31% of their mean), always binding too strongly, and changes between like cases by 0.22 eV (42%). The other methods' errors in the energies were 11% in rev-vdW-DF2, 34% in vdW-DF2 and 55% in RPBE (4 cases). None of those adsorbates had Cl or Ga. Against the RPA on its own structures, on Cu, Ru, Mo and TiN, r²SCAN+rVV10 bound molecules more strongly by 0.42 eV on average (44%, in 38 cases), and atoms and radicals by 0.45 eV (12%, in 17). rev-vdW-DF2 did so by 21% and 13%. In 70 random cases, two searches that were at least as thorough as this one differed by over 0.05 eV in five (by up to 1.2 eV, or about 50%), and in a sixth only one of them found a minimum with the molecule whole. So a lower structure is missed in a few per cent or more. In 25 cases, 1.3 to 2 times the area moved the energy by 0.02 eV on average (1%), and 0.19 at most. On ten metallic faces two more held layers moved CO's and O's energies by 0.06 eV on average (2%), and by 0.13 at most. ", "notes": ["The energies count from a single molecule, but its vapour can be largely dimers or larger clusters, from which it would bind less strongly."], "adsorption_energy_eV": {"r²SCAN+rVV10": -2.53, "rev-vdW-DF2": -2.2, "vdW-DF2": -1.63}, "lower_product_from_another_start": {"about": "So in r²SCAN+rVV10 the whole adsorbate is at best metastable. The barrier to this wasn't calculated and may be high, and other products may lie lower.", "binding": "It is split into Cl2Ga (bonded to the surface's Ir) and Cl (bonded to the surface's Ir). Within the adsorbate 1 Ga–Cl bond opened.", "energy_from_the_same_zero_eV": {"r²SCAN+rVV10": -2.72, "rev-vdW-DF2": -2.38}}, "log10_of_the_desorption_rate_per_s": {"about": "Only an estimate, which takes the binding energy for the barrier. Its prefactor of 1e16 per second is assumed, and could be off by two or three powers of ten. Each 0.1 eV of error in the energy is about another, and r²SCAN+rVV10 mostly binds too strongly, so the true rate is probably higher, and may lie outside the range. A reaction may come first.", "150 °C": {"r²SCAN+rVV10": -14, "range_over_the_functionals": [-14, -3]}, "300 °C": {"r²SCAN+rVV10": -6, "range_over_the_functionals": [-6, 2]}}, "in_r²SCAN+rVV10": {"geometry": {"about": "A bond here is a distance within 0.4 Å of the sum of two covalent radii, or 0.3 Å with H.", "binding": "Its Ga is bonded to 1 Ir of the surface; 2 of its Cl are each bonded to 1 Ir of the surface.", "bonds_to_the_surface": {"adsorbate Ga (which had bonds to 3 Cl) to surface Ir": {"ang": [2.41], "bond_index_ICOBI": [0.63]}, "adsorbate Cl (which had bonds to 1 Ga) to surface Ir": {"ang": [2.43, 2.43], "bond_index_ICOBI": [0.35, 0.35]}}, "height_of_its_lowest_Ga_over_the_outermost_Ir_ang": 2.38, "its_most_changed_bonds_free_and_adsorbed_ang": {"Ga–Cl": [[2.1, 2.37], [2.1, 2.369], [2.1, 2.129]]}, "angles_free_and_adsorbed_deg": {"at its bonded Ga": [[120.0, 120.0, 120.0], [89.5, 108.6, 108.7]]}, "largest_move_in_the_slab_but_for_H_ang": {"Ir": 0.08}, "shortest_distance_to_its_periodic_images_ang": 7.51}, "parts_of_the_energy_eV": {"straining_the_slab": 0.15, "straining_the_adsorbate": 2.05, "joining_the_two_in_those_shapes": -4.73}, "rVV10's_term_within_the_whole_eV": -0.59, "bader_charges_e": {"net_on_the_adsorbate's_atoms": -0.2, "at_its_closest_bonds_before_and_after": {"adsorbate Ga (which had bonds to 3 Cl)": [1.61, 1.32], "adsorbate Cl (which had bonds to 1 Ga)": [-0.54, -0.48], "surface Ir": [-0.07, -0.31]}}, "dipole_of_the_free_adsorbate_debye": 0.0, "work_function_clean_and_covered_eV": [5.63, 6.01], "d_band_centre_of_the_clean_site_from_the_fermi_level_eV": {"Ir": -2.32}, "vibrations": {"about": "Harmonic and unscaled. The slab is fixed but for atoms bonded to the adsorbate (unless 6.5 or more times as heavy as their partner), so some modes are partly the slab's. The zero-point change is with all of it fixed. The adsorbed list has only modes with over 12% of their kinetic energy on the adsorbate. Modes against the surface are rough, and those under 100 cm⁻¹ aren't listed.", "free_per_cm": [464, 464, 378, 138, 125, 125], "adsorbed_per_cm": [422, 269, 261, 231, 216, 197, 135, 129, 119, 118, 107], "change_of_zero_point_energy_on_adsorption_eV": 0.02}, "other_relaxed_structures": [{"binding": "Its Ga is bonded to 1 Ir of the surface; 2 of its Cl are each bonded to 1 Ir of the surface.", "closest_bonds": ["adsorbate Ga (which had bonds to 3 Cl) to surface Ir, 2.39 Å", "adsorbate Cl (which had bonds to 1 Ga) to surface Ir, 2.44 Å"], "energy_from_the_same_zero_eV": -2.41}], "structure": {"about": "In Å, from the slab's nearest atom, with z along the outward normal.", "cell_ang": [[10.844, 0.0, 0.0], [-5.422, 9.391, 0.0], [0.0, 0.0, 28.0]], "adsorbate": ["Ga 0.00 -0.60 2.33", "Cl 1.66 -2.29 2.43", "Cl -1.68 -2.28 2.43", "Cl 0.01 0.46 4.17"], "nearest_atoms_of_the_slab": ["Ir 0.00 0.00 0.00", "Ir -1.40 -2.40 0.02", "Ir 1.40 -2.40 0.02", "Ir -4.09 -2.39 -0.06", "Ir 4.09 -2.39 -0.07", "Ir -2.74 -0.01 -0.06", "Ir 2.73 -0.01 -0.06", "Ir 2.72 -4.75 -0.06", "Ir -2.72 -4.75 -0.06", "Ir 0.00 -4.76 -0.06"]}}, "as_the_other_functionals_relaxed_it": {"rev-vdW-DF2": {"lattice_longer_by_percent": 0.6, "bond_from_its_Ga_to_Ir_ang": 2.42}, "vdW-DF2": {"lattice_longer_by_percent": 4.0, "bond_from_its_Ga_to_Ir_ang": 2.48}}, "orbital_levels_from_the_vacuum_eV": {"about": "An empty level within 1.2 eV of the vacuum is left out.", "r²SCAN+rVV10": {"free_adsorbate": {"highest_filled": -8.37, "lowest_empty": -2.71}}}, "runs_below": "They are those on the slab with its adsorbate, and any that ran out of memory. The references' had like inputs, and are left out with their warnings. The first steps were stopped after six on purpose, which the DFT code can call a failure.", "run_times": ["relaxations with a learned potential, and not DFT (68 atoms): 15 s on one shared H100.", "search for poses with the learned potential PET-MAD-S 1.6.0 and D3 (68 atoms): 889 s on 16 vCPUs (AMD EPYC).", "r²SCAN+rVV10 first steps from several poses in the DFT code, 4 runs (68 atoms): 388 to 1,399 s each on 8 vCPUs (AMD EPYC, Intel Xeon).", "r²SCAN+rVV10 relaxation, 2 runs (68 atoms): 266 to 427 s each on 8 vCPUs (AMD EPYC, Intel Xeon).", "r²SCAN+rVV10 forces at displaced structures, for vibrations, in the DFT code (68 atoms): 5,025 s on 8 vCPUs (Intel Xeon).", "r²SCAN+rVV10 single point, 3 runs (68 atoms): 533 to 620 s each on 8 vCPUs (AMD EPYC, Intel Xeon).", "rev-vdW-DF2 relaxation, 2 runs (68 atoms): 107 to 410 s each on 8 vCPUs (AMD EPYC, Intel Xeon).", "rev-vdW-DF2 single point, 2 runs (68 atoms): 90 to 345 s each on 8 vCPUs (AMD EPYC, Intel Xeon).", "vdW-DF2 relaxation, 2 runs (68 atoms): 166 to 484 s each on 8 vCPUs (AMD EPYC, Intel Xeon).", "vdW-DF2 single point, 2 runs (68 atoms): 113 to 219 s each on 8 vCPUs (AMD EPYC, Intel Xeon)."]}